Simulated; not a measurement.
{"formula": "SbAsSe3", "space_group": "Pnma", "property": "point defect", "of": {"defect": "interstitial Se"}, "method": {"name": "r²SCAN+rVV10 supercell at one k-point, searched from several starting structures in PBEsol, corrected for its size, and set against HSE06's band edges", "program": "VASP 6.6.1, with our DFT code for the band edges and the permittivity, and pydefect 0.10.1 for the correction"}, "notes": ["Charges from +2 to −2 were calculated, in a supercell of 60 atoms whose images lie 9.6 Å apart. There, at one mean-value k-point, away from Γ, VASP relaxed 16 defect structures with PBEsol, and then, with r²SCAN+rVV10, the best at each charge that the defect held. A relaxation stops, often at its first step in the second functional, once it is predicted to gain under 4 meV more in the first or 8 meV in the second, and that gain is counted. One that runs out of steps may have up to 50 meV left. The size correction (after Kumagai and Oba) uses a static permittivity of 23 to 132 by axis.", "The remaining notes are on the crystal's structure and ground state.", "Without spin–orbit coupling, a narrow gap in r²SCAN+rVV10 of a compound of Sb, Te, Hg or Tl can be too wide as well as too narrow."], "caution": "Some of these results are doubtful; see the notes after them.", "structure": {"cell": {"a": 9.62, "b": 3.872, "c": 13.866}, "sites": [["Sb", "4c", 0.0293, 0.25, 0.1361], ["As", "4c", 0.1468, 0.25, 0.555], ["Se", "4c", 0.1656, 0.25, 0.9725], ["Se", "4c", 0.2991, 0.25, 0.7099], ["Se", "4c", 0.5023, 0.25, 0.1199]], "relaxed_in": "r²SCAN+rVV10", "starting_structure": "a calculated one from the Alexandria database"}, "values": {"host_band_gap_eV": 0.93, "stable_charges": [2, 0, -2], "transition_levels": [{"charges": "+2/0", "above_valence_band_eV": 0.58, "below_conduction_band_eV": 0.35}, {"charges": "0/-2", "above_valence_band_eV": 0.88, "below_conduction_band_eV": 0.05}], "formation_energy_with_fermi_level_at_valence_band_top_eV": {"+2": 0.49, "+1": 1.22, "0": 1.66, "-1": 2.78, "-2": 3.42}, "formation_energy_with_fermi_level_in_mid_gap_eV": 1.42, "growth_for_these_energies": {"favours_the_defect": "most", "chemical_potentials_from_elements_at_0_K_eV": {"Se": -0.01}, "in_equilibrium_with": ["the phases into which the crystal would decompose, in its place", "solid Sb₂Se₃ from the Materials Project", "solid SbSe₂ (structure by analogy)"]}, "opposite_growth": {"chemical_potentials_from_elements_at_0_K_eV": {"Se": -0.23}, "in_equilibrium_with": ["the phases into which the crystal would decompose, in its place", "elemental As", "solid As₂Se₃ from the Materials Project"], "adds_to_formation_energy_eV": 0.22}, "capture_of_a_carrier": {"charge_before": 1, "captures": "electron", "zero_phonon_line_eV": 0.49, "relaxation_energy_eV": 0.39, "mean_phonon_energy_meV": null, "huang_rhys_factor": null, "classical_barrier_to_nonradiative_capture_eV": null, "emission_peak_if_radiative_eV": null, "emission_width_at_300_K_eV": null}}, "ground_state": {"method": "r²SCAN+rVV10", "program": "our DFT code", "energy_above_hull_meV_per_atom": 14, "magnetic_order": "none"}, "notes_on_the_results": {"notes": ["Aligned by the mean electrostatic potential, HSE06's valence-band top lies 0.14 eV below r²SCAN+rVV10's, and its conduction-band bottom 0.14 eV above r²SCAN+rVV10's, whose gap is 0.65 eV with the supercell's settings. These values leave out spin–orbit coupling, which narrows the ground state's gap by 0.03 eV. Unless it is said below, a deep level stays put while those edges move, so its depth changes by that edge's shift.", "The level (+2/0) takes more than one electron at once (negative U), and there the charge +1 lies 0.14 eV higher. The level (0/−2) takes more than one electron at once (negative U), and there the charge −1 lies 0.24 eV higher.", "At a charge of −2, it has 1 Sb at 2.46 Å and 3 Se at 2.84 to 2.88 Å, and one Se atom has moved 0.7 Å away from it. At a charge of 0, it has 1 Se at 2.37 Å and 2 Sb at 2.77 to 2.83 Å, and one Se atom has moved 1.3 Å away from it. At a charge of +2, it has 2 Se at 2.34 to 2.58 Å and 1 Sb at 2.71 Å.", "These energies put the crystal 14 meV per atom above its competing phases of other formulas, which is within the functional's error, so it is taken as level with them, which narrows the chemical potentials' range or fixes them. From its element at 0 K, whatever else that would form, it costs 0.01 eV less.", "At a charge of +1 the defect can capture an electron from the conduction-band bottom, which frees 0.49 eV. The atoms then rearrange, by 45.7 amu^½ Å in mass-weighted distance, and give 0.39 eV to phonons, so the emission peaks at 0.10 eV. Of that relaxation, 0.05 eV is the correction for the cell's size, mostly for the ions' polarisation beyond it. The motion and its forces are only those within the cell. An atom moves by 1.5 Å or more, so that distance is too long if a like site lies nearer. By the forces that set off that motion, the phonons' mean energy is 11 meV, and so the Huang–Rhys factor is 36. That makes the band 0.15 eV wide at half its height in the cold, and 0.34 eV at 300 K. The two states' parabolas cross 0.01 eV up, which is the classical barrier to capture without light. Any error in HSE06's gap passes into these energies. This capture is at the level (+1/0), 0.44 eV above the valence-band top and 0.49 eV below the conduction-band bottom. That isn't among the levels above, since the state at a charge of +1 misses being stable by 0.14 eV where it comes nearest. In that state, with one unpaired electron and 52% of the atoms' spin on two Se and one Sb, it has 2 Se at 2.33 to 2.81 Å and 1 Sb at 2.64 Å. One pair of parabolas doesn't describe so long a move, so the phonons' energy, the Huang–Rhys factor and the barrier can't be trusted. By these energies so much of what the capture frees goes to phonons that it would hardly give light, so its peak and width are only for information. In our tests in GaN, this method's emission peaks were 0.15 to 0.9 eV too low.", "At a charge of 0 at least one starting structure didn't settle, or rearranged the whole cell, and is left out. That near the conduction-band bottom, and at so high a charge, (0/−2) may not lie in the gap at all, given the error of the correction for the cell's size.", "The level (0/−2) lies inside r²SCAN's own conduction band, and would leave the gap if it moved with that edge to HSE06's. Each charge's spin was chosen at a k-point that splits degenerate levels, and in PBEsol unless another came close there, so a higher one may be the true one. Only its likeliest places were calculated, so a lower one may have been missed. Only the nearest neighbours are listed, so longer bonds may be left out."], "on_the_method": {"known_error": "This sort of defect wasn't checked systematically, but donors' levels deeper than 0.1 eV were 0.4 eV from measured ones on average, and anion vacancies' 0.6 eV; formation energies were 0.5 eV off for Schottky and Frenkel pairs, nearly all in halides, and a like calculation of neutral oxygen vacancies was 0.8 eV off."}}, "run_times": {"this_property": ["Our DFT code, r²SCAN single point, 2 runs (20 atoms): 14 s (20 k-points) and 42 s (72 k-points) on 4 vCPUs.", "Our DFT code, r²SCAN single point with band energies (20 atoms, 48 k-points, bands at 75 k-points): 3 s on one H100 GPU.", "Our DFT code, r²SCAN single point with band energies, 4 runs (20 atoms, 48 k-points): from 17 s (bands at 17 k-points) to 67 s (bands at 24 k-points) on 4 vCPUs, summing to 2.1 min.", "Our DFT code, HSE06 single point with band energies (20 atoms, 32 k-points, bands at 9 k-points): 10 min on 32 vCPUs (Intel Xeon).", "Our DFT code, r²SCAN single point with band energies (20 atoms, 48 k-points, bands at 4 k-points): 35 s on 4 vCPUs (Intel Xeon 6975P-C).", "Our DFT code, r²SCAN DFPT Γ-point phonons, permittivity and Born charges with their ground state (20 atoms, 72 k-points, further k-points of its own for the field's response): 14 s on one H100 GPU.", "pydefect, finite-size charge corrections, 16 runs: 2 to 4 s each on 4 vCPUs, summing to 52 s.", "Its runs, timed or not, include those on the perfect crystal, and any on an element, but not those behind its hull of competing phases."]}}